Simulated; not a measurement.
{"formula": "La2SbS5Br", "space_group": "Pnma", "property": "orbital make-up of the electronic states", "method": {"name": "r²SCAN, with Löwdin's projections of the states", "program": "our DFT code", "known_error": "In our tests on 61 crystals, our DFT code and VASP agreed within 0.05 eV on a centre and 1 point on a share nine times in ten, but another choice of orbitals often changes a share by 10 to 60% of itself, and typically moves a centre by 0.1 eV, or by 0.3 for an early metal's d and 0.7 for a metal's p."}, "notes": ["Our DFT code projects the states on free atoms' orbitals, made orthogonal by Löwdin's method, and our own script averages over energy, so counts and shares are approximate.", "A shell's centre is the mean energy of the middle 80% of its filled states, over all its element's atoms, and its marks are the means around their 10% and 90% points. Its count includes its share of the bonds, so a formally empty shell has one too.", "Energies are from the valence-band top, and states are counted down to −12 eV, or −17 for La 5d, Sb 5s, Sb 5p, S 3p and Br 4p. A shell may have gaps between its marks, so its centre is a mean and needn't be a level. Weight in a distant band can pull a mark far out, and the centre too.", "The shares of the highest filled and the lowest empty state are means over any states that are degenerate with them. Those within 0.3 eV can differ, since a flatter band nearby can outweigh that state.", "The rest of the states lies in shells that aren't named, such as most elements' outer s, or in no orbital, as between the atoms. Most metals' empty p shells aren't projected on, so their neighbours' counts and shares take in part of that weight.", "The d shell of La is wide enough to take in part of the neighbours' states, so its weight in the filled states can be too high.", "The f shell of La is empty in the free atom, so its count is mixed in from other states, and its weight in the filled states depends much on the projection.", "r²SCAN puts the empty f levels of La too low, so their share of the lowest empty states can be too high.", "These states are calculated without spin–orbit coupling, which would split Br 4p and Sb 5p.", "The remaining notes are on the crystal's structure and ground state.", "The gap in r²SCAN is typically 20 to 30% too narrow, by our tests."], "values": {"filled_shells": {"La 5d": {"electrons_per_atom": 1.7, "centre_eV": null, "lower_mark_eV": null, "upper_mark_eV": -0.7}, "La 4f": {"electrons_per_atom": 0.2, "centre_eV": -1.32, "lower_mark_eV": -4.4, "upper_mark_eV": -0.2}, "Sb 5s": {"electrons_per_atom": 1.8, "centre_eV": -8.07, "lower_mark_eV": -13.0, "upper_mark_eV": -1.3}, "Sb 5p": {"electrons_per_atom": 2.4, "centre_eV": null, "lower_mark_eV": null, "upper_mark_eV": -1.0}, "S 3p": {"electrons_per_atom": 4.6, "centre_eV": -2.18, "lower_mark_eV": null, "upper_mark_eV": -0.4}, "Br 4p": {"electrons_per_atom": 5.4, "centre_eV": -2.19, "lower_mark_eV": -3.6, "upper_mark_eV": -0.8}}, "shares_within_0.3_eV_of_the_valence_band_top_percent": {"S 3p": 75, "Sb 5p": 6, "Sb 5s": 5, "La 5d": 4, "Br 4p": 3, "La 4f": 3, "the rest": 2}, "shares_within_0.3_eV_of_the_conduction_band_bottom_percent": {"Sb 5p": 61, "S 3p": 14, "La 5d": 6, "La 4f": 5, "the rest": 14}, "shares_of_the_highest_filled_state_percent": {"S 3p": 69, "Sb 5s": 11, "Sb 5p": 11, "La 5d": 3, "La 4f": 2, "Br 4p": 1, "the rest": 3}, "shares_of_the_lowest_empty_state_percent": {"Sb 5p": 62, "S 3p": 10, "La 5d": 8, "La 4f": 4, "the rest": 15}}, "structure": {"cell": {"a": 9.002, "b": 5.473, "c": 18.072}, "sites": [["La", "4c", 0.1588, 0.25, 0.2003], ["La", "4c", 0.226, 0.25, 0.469], ["Sb", "4c", 0.0144, 0.25, 0.6674], ["S", "4c", 0.28, 0.25, 0.6413], ["S", "4c", 0.4269, 0.25, 0.9578], ["S", "4c", 0.4841, 0.25, 0.1556], ["S", "8d", 0.1513, 0.56, 0.827], ["Br", "4c", 0.0988, 0.25, 0.0285]], "relaxed_in": "r²SCAN", "starting_structure": "a calculated one from the Materials Project"}, "ground_state": {"method": "r²SCAN", "program": "our DFT code", "energy_above_hull_meV_per_atom": 0, "magnetic_order": "none"}, "notes_on_the_results": {"notes": ["Part of La 5d lies far down, among the s bands, which pull its lower mark down to −12.2 eV, and can pull its centre too, which comes out at −3.29 eV, so neither is given as a value.", "Part of Sb 5p lies far down, among the s bands, which pull its lower mark down to −11.9 eV, and can pull its centre too, which comes out at −4.10 eV, so neither is given as a value.", "Part of S 3p lies far down, among the s bands, which pull its lower mark down to −5.1 eV, so that isn't given as a value."]}, "run_times": {"this_property": ["Our DFT code, r²SCAN single point with density of states (36 atoms, 45 k-points, 180-point k-mesh for the density of states): 91 s on 16 vCPUs (AMD EPYC)."]}}